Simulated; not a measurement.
{"formula": "CaTh(PO4)2", "space_group": "P-1", "property": "effective masses", "method": {"name": "r²SCAN without spin–orbit coupling or phonons, as the bare bands' conductivity masses, averaged over each edge's carriers at 300 K", "program": "The DFT code and BoltzTraP2 26.3.1"}, "notes": ["A carrier's mass is the harmonic mean over directions.", "The distance to the next band is the least at one k-point, among the states within 0.1 eV of the edge.", "A density-of-states mass gives the effective density of states at 300 K, and can lie under the conductivity mass where a band isn't parabolic.", "In reality an actinide's 5f bands are much changed by spin–orbit coupling and by correlation, which are left out, so the figures for any edge that is made of them are only a rough guide.", "Coordinates of k are in the reciprocal axes of the conventional cell.", "The remaining notes are on the crystal's structure and ground state.", "The gap in r²SCAN is typically 20 to 30% too narrow, by our tests."], "caution": "Some of these results are doubtful; see the notes after them.", "structure": {"cell": {"a": 6.39, "b": 6.667, "c": 6.939, "alpha": 88.6, "beta": 88.4, "gamma": 76.78}, "sites": [["Ca", "2i", 0.0848, 0.2137, 0.1506], ["Th", "2i", 0.3829, 0.2741, 0.6713], ["P", "2i", 0.12, 0.6978, 0.3388], ["P", "2i", 0.3919, 0.8014, 0.8305], ["O", "2i", 0.0047, 0.6126, 0.1777], ["O", "2i", 0.0556, 0.2392, 0.5035], ["O", "2i", 0.2066, 0.9863, 0.8761], ["O", "2i", 0.2292, 0.8706, 0.2724], ["O", "2i", 0.293, 0.6177, 0.7974], ["O", "2i", 0.3151, 0.5321, 0.4102], ["O", "2i", 0.4344, 0.2487, 0.0162], ["O", "2i", 0.4992, 0.127, 0.354]], "relaxed_in": "r²SCAN", "starting_structure": "a calculated one from the Alexandria database"}, "values": {"electron_mass_mₑ": 20, "electron_masses_by_direction_mₑ": {"at 21° from [10−1]": 13, "at 10° from the normal to the ac plane": 20, "at 15° from [101]": 35}, "electron_density_of_states_mass_mₑ": 17, "effective_density_of_conduction_states_at_300_K_per_cm3": 1.7e+21, "conduction_bottom_at": "near k = (0.34, −0.23, 0.37)", "distance_to_the_next_conduction_band_eV": 0.0, "hole_mass_mₑ": 5.2, "hole_masses_by_direction_mₑ": {"along b": 2.8, "at 17° from c": 7.0, "at 17° from the normal to the bc plane": 14}, "hole_density_of_states_mass_mₑ": 9.7, "effective_density_of_valence_states_at_300_K_per_cm3": 7.6e+20, "valence_top_at": "zone-boundary point k = (0.5, 0, 0.5)", "distance_to_the_next_valence_band_eV": 0.06}, "ground_state": {"method": "r²SCAN", "program": "dft", "energy_above_hull_meV_per_atom": 0, "magnetic_order": "none"}, "notes_on_the_results": {"notes": ["HSE06 puts the conduction bottom at zone-boundary point k = (0.5, 0, 0.5), so the electrons' masses may differ from these."], "on_the_method": {"known_error": "We have no test on bands as narrow as its electrons' and holes', whose masses depend strongly on the functional, and whose real carriers often hop as small polarons."}}, "run_times": {"this_property": ["r²SCAN single point with band energies, 5 runs (24 atoms, 36 k-points): from 26 s (bands at 91 k-points) to 40 s (bands at 320 k-points) on 16 vCPUs (Intel Xeon), summing to 2.5 min.", "r²SCAN single point with band energies (24 atoms, 36 k-points, bands at 1 k-point): 10 s on 4 vCPUs (Intel Xeon).", "BoltzTraP2, band interpolation and Boltzmann transport (24 atoms, 17 bands, 569 irreducible k-points): 10 s on 4 vCPUs (AMD EPYC).", "Together these used 42 vCPU-minutes."]}}